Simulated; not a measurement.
{"series": "Responses to fields and strains: Al0.75Sc0.25N with 8 X on cation sites, in a cell of 48 formula units, as a film at +3% strain", "what_changes": "the element X", "about": "These values are gathered from the members' own records, and the series may have further members that aren't given here. A pair of members is compared in the methods that have both. The methods disagree on it if two put it in opposite orders, each by more than any stated margin, and it's otherwise too close to tell if one is within that margin. Signs are counted likewise. A percentage is null where the mean size is within the margin. Agreement between methods doesn't show that they're right.", "quantities": [{"quantity": "the wurtzite phase's static permittivity along c", "methods_and_checks": ["DFT, for one domain at 0 K, from structures that the learned potential PET-MAD proposed. Each functional has its own relaxations. Against measurements, the static permittivity of stress-free cells in r²SCAN+rVV10 had errors of −35 to +15% (9 values) in AlN and its alloys."], "members": [{"member": "Y", "r²SCAN+rVV10": 17.16, "r²SCAN": 17.04, "PBEsol": 19.65, "LDA": 19.71}, {"member": "La", "r²SCAN+rVV10": 17.34, "r²SCAN": 17.42, "PBEsol": 19.05, "LDA": 18.99}, {"member": "Ga", "r²SCAN+rVV10": 14.06, "r²SCAN": 14.03, "PBEsol": 15.25, "LDA": 15.0}], "agreement": {"margin": 0.05, "all methods": {"on_each_member's_sign": {"agree": 3, "disagree": 0}, "on_each_pair's_order": {"agree": 2, "disagree": 1}}, "r²SCAN against r²SCAN+rVV10": {"on_each_member's_sign": {"agree": 3, "disagree": 0}, "on_each_pair's_order": {"agree": 3, "disagree": 0}, "mean_difference": -0.0233, "mean_absolute_difference_as_percent_of_the_mean_size": 0.5, "mean_absolute_difference_in_changes_between_members_as_percent_of_their_mean_size": 6.1}, "PBEsol against r²SCAN+rVV10": {"on_each_member's_sign": {"agree": 3, "disagree": 0}, "on_each_pair's_order": {"agree": 2, "disagree": 1}, "mean_difference": 1.8, "mean_absolute_difference_as_percent_of_the_mean_size": 11.1, "mean_absolute_difference_in_changes_between_members_as_percent_of_their_mean_size": 39.6}, "LDA against r²SCAN+rVV10": {"on_each_member's_sign": {"agree": 3, "disagree": 0}, "on_each_pair's_order": {"agree": 2, "disagree": 1}, "mean_difference": 1.71, "mean_absolute_difference_as_percent_of_the_mean_size": 10.6, "mean_absolute_difference_in_changes_between_members_as_percent_of_their_mean_size": 49.1}}}, {"quantity": "the wurtzite phase's e33, in C/m²", "methods_and_checks": ["DFT, for one domain at 0 K, from structures that the learned potential PET-MAD proposed. Each functional has its own relaxations. Against measurements, the constants e of stress-free cells in r²SCAN+rVV10 had errors of −13 to +24% (14 values) in AlN and its alloys."], "members": [{"member": "Y", "r²SCAN+rVV10": 3.41, "r²SCAN": 3.28, "PBEsol": 3.9, "LDA": 4.12}, {"member": "La", "r²SCAN+rVV10": 2.59, "r²SCAN": 2.49, "PBEsol": 2.97, "LDA": 3.17}, {"member": "Ga", "r²SCAN+rVV10": 2.89, "r²SCAN": 2.8, "PBEsol": 3.09, "LDA": 3.23}], "agreement": {"margin": 0.015, "all methods": {"on_each_member's_sign": {"agree": 3, "disagree": 0}, "on_each_pair's_order": {"agree": 3, "disagree": 0}}, "r²SCAN against r²SCAN+rVV10": {"on_each_member's_sign": {"agree": 3, "disagree": 0}, "on_each_pair's_order": {"agree": 3, "disagree": 0}, "mean_difference": -0.107, "mean_absolute_difference_as_percent_of_the_mean_size": 3.6, "mean_absolute_difference_in_changes_between_members_as_percent_of_their_mean_size": 4.9}, "PBEsol against r²SCAN+rVV10": {"on_each_member's_sign": {"agree": 3, "disagree": 0}, "on_each_pair's_order": {"agree": 3, "disagree": 0}, "mean_difference": 0.357, "mean_absolute_difference_as_percent_of_the_mean_size": 12.0, "mean_absolute_difference_in_changes_between_members_as_percent_of_their_mean_size": 35.4}, "LDA against r²SCAN+rVV10": {"on_each_member's_sign": {"agree": 3, "disagree": 0}, "on_each_pair's_order": {"agree": 3, "disagree": 0}, "mean_difference": 0.543, "mean_absolute_difference_as_percent_of_the_mean_size": 18.3, "mean_absolute_difference_in_changes_between_members_as_percent_of_their_mean_size": 45.1}}}, {"quantity": "the wurtzite phase's d33 with its plane clamped, in pm/V", "methods_and_checks": ["DFT, for one domain at 0 K, from structures that the learned potential PET-MAD proposed. Each functional has its own relaxations. Against measurements, the constants d of stress-free cells in r²SCAN+rVV10 had errors of −22 to +28% (9 values) in AlN and its alloys."], "members": [{"member": "Y", "r²SCAN+rVV10": 22.26, "r²SCAN": 21.13, "PBEsol": 31.21, "LDA": 32.46}, {"member": "La", "r²SCAN+rVV10": 14.71, "r²SCAN": 13.97, "PBEsol": 19.89, "LDA": 20.81}, {"member": "Ga", "r²SCAN+rVV10": 14.89, "r²SCAN": 14.29, "PBEsol": 18.17, "LDA": 18.32}], "agreement": {"margin": 0.05, "all methods": {"on_each_member's_sign": {"agree": 3, "disagree": 0}, "on_each_pair's_order": {"agree": 2, "disagree": 1}}, "r²SCAN against r²SCAN+rVV10": {"on_each_member's_sign": {"agree": 3, "disagree": 0}, "on_each_pair's_order": {"agree": 3, "disagree": 0}, "mean_difference": -0.823, "mean_absolute_difference_as_percent_of_the_mean_size": 4.8, "mean_absolute_difference_in_changes_between_members_as_percent_of_their_mean_size": 7.0}, "PBEsol against r²SCAN+rVV10": {"on_each_member's_sign": {"agree": 3, "disagree": 0}, "on_each_pair's_order": {"agree": 2, "disagree": 1}, "mean_difference": 5.8, "mean_absolute_difference_as_percent_of_the_mean_size": 33.6, "mean_absolute_difference_in_changes_between_members_as_percent_of_their_mean_size": 75.1}, "LDA against r²SCAN+rVV10": {"on_each_member's_sign": {"agree": 3, "disagree": 0}, "on_each_pair's_order": {"agree": 2, "disagree": 1}, "mean_difference": 6.58, "mean_absolute_difference_as_percent_of_the_mean_size": 38.0, "mean_absolute_difference_in_changes_between_members_as_percent_of_their_mean_size": 89.7}}}, {"quantity": "the wurtzite phase's thickness coupling kt², in %", "methods_and_checks": ["DFT, for one domain at 0 K, from structures that the learned potential PET-MAD proposed. Each functional has its own relaxations. Against measurements, the coupling of stress-free cells in r²SCAN+rVV10 had errors of −4 to +94% (7 values) in AlN and its alloys."], "members": [{"member": "Y", "r²SCAN+rVV10": 33.3, "r²SCAN": 31.5, "PBEsol": 41.2, "LDA": 43.4}, {"member": "La", "r²SCAN+rVV10": 19.9, "r²SCAN": 18.4, "PBEsol": 26.0, "LDA": 28.2}, {"member": "Ga", "r²SCAN+rVV10": 25.7, "r²SCAN": 24.4, "PBEsol": 29.4, "LDA": 30.8}], "agreement": {"margin": 0.15, "all methods": {"on_each_member's_sign": {"agree": 3, "disagree": 0}, "on_each_pair's_order": {"agree": 3, "disagree": 0}}, "r²SCAN against r²SCAN+rVV10": {"on_each_member's_sign": {"agree": 3, "disagree": 0}, "on_each_pair's_order": {"agree": 3, "disagree": 0}, "mean_difference": -1.53, "mean_absolute_difference_as_percent_of_the_mean_size": 5.8, "mean_absolute_difference_in_changes_between_members_as_percent_of_their_mean_size": 3.7}, "PBEsol against r²SCAN+rVV10": {"on_each_member's_sign": {"agree": 3, "disagree": 0}, "on_each_pair's_order": {"agree": 3, "disagree": 0}, "mean_difference": 5.9, "mean_absolute_difference_as_percent_of_the_mean_size": 22.4, "mean_absolute_difference_in_changes_between_members_as_percent_of_their_mean_size": 31.3}, "LDA against r²SCAN+rVV10": {"on_each_member's_sign": {"agree": 3, "disagree": 0}, "on_each_pair's_order": {"agree": 3, "disagree": 0}, "mean_difference": 7.83, "mean_absolute_difference_as_percent_of_the_mean_size": 29.8, "mean_absolute_difference_in_changes_between_members_as_percent_of_their_mean_size": 37.3}}}, {"quantity": "the wurtzite phase's C33, in GPa", "methods_and_checks": ["DFT, for one domain at 0 K, from structures that the learned potential PET-MAD proposed. Each functional has its own relaxations. Against measurements, the stiffness of stress-free cells in r²SCAN+rVV10 had errors of −16 to +14% (19 values) in AlN and its alloys."], "members": [{"member": "Y", "r²SCAN+rVV10": 153.0, "r²SCAN": 155.0, "PBEsol": 125.0, "LDA": 127.0}, {"member": "La", "r²SCAN+rVV10": 176.0, "r²SCAN": 178.0, "PBEsol": 149.0, "LDA": 152.0}, {"member": "Ga", "r²SCAN+rVV10": 194.0, "r²SCAN": 196.0, "PBEsol": 170.0, "LDA": 176.0}], "agreement": {"margin": 1.5, "all methods": {"on_each_member's_sign": {"agree": 3, "disagree": 0}, "on_each_pair's_order": {"agree": 3, "disagree": 0}}, "r²SCAN against r²SCAN+rVV10": {"on_each_member's_sign": {"agree": 3, "disagree": 0}, "on_each_pair's_order": {"agree": 3, "disagree": 0}, "mean_difference": 2.0, "mean_absolute_difference_as_percent_of_the_mean_size": 1.1, "mean_absolute_difference_in_changes_between_members_as_percent_of_their_mean_size": 0.0}, "PBEsol against r²SCAN+rVV10": {"on_each_member's_sign": {"agree": 3, "disagree": 0}, "on_each_pair's_order": {"agree": 3, "disagree": 0}, "mean_difference": -26.3, "mean_absolute_difference_as_percent_of_the_mean_size": 15.1, "mean_absolute_difference_in_changes_between_members_as_percent_of_their_mean_size": 9.8}, "LDA against r²SCAN+rVV10": {"on_each_member's_sign": {"agree": 3, "disagree": 0}, "on_each_pair's_order": {"agree": 3, "disagree": 0}, "mean_difference": -22.7, "mean_absolute_difference_as_percent_of_the_mean_size": 13.0, "mean_absolute_difference_in_changes_between_members_as_percent_of_their_mean_size": 19.5}}}]}